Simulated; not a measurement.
{"formula": "Hf4InAlC2", "space_group": "P-3m1", "property": "orbital make-up of the electronic states", "method": {"name": "r²SCAN, with Löwdin's projections of the states", "program": "our DFT code", "known_error": "In our tests on 61 crystals, our DFT code and VASP agreed within 0.05 eV on a centre and 1 point on a share nine times in ten, but another choice of orbitals often changes a share by 10 to 60% of itself, and typically moves a centre by 0.1 eV, or by 0.3 for an early metal's d and 0.7 for a metal's p."}, "notes": ["Our DFT code projects the states on free atoms' orbitals, made orthogonal by Löwdin's method, and our own script averages over energy, so counts and shares are approximate.", "A shell's centre is the mean energy of the middle 80% of its filled states, over all its element's atoms, and its marks are the means around their 10% and 90% points. Its count includes its share of the bonds, so a formally empty shell has one too.", "Energies are from the Fermi level, and states are counted down to −17 eV. A shell may have gaps between its marks, so its centre is a mean and needn't be a level. Weight in a distant band can pull a mark far out, and the centre too.", "Densities of states are of both spins, and are converged to about 5%, except beside narrow peaks and in dips. Those at the Fermi level are averaged over about 0.1 eV, so beside a steep edge they take in its tail.", "The rest of the states lies in shells that aren't named, such as most elements' outer s, or in no orbital, as between the atoms. Most metals' empty p shells aren't projected on, so their neighbours' counts and shares take in part of that weight.", "These states are calculated without spin–orbit coupling, which would split Hf 5d and In 5p."], "values": {"filled_shells": {"Hf 5d": {"electrons_per_atom": 2.9, "centre_eV": -2.71, "lower_mark_eV": null, "upper_mark_eV": -0.6}, "In 5s": {"electrons_per_atom": 1.1, "centre_eV": -5.47, "lower_mark_eV": -8.2, "upper_mark_eV": -2.2}, "In 5p": {"electrons_per_atom": 2.3, "centre_eV": -2.64, "lower_mark_eV": null, "upper_mark_eV": -0.9}, "Al 3p": {"electrons_per_atom": 2.2, "centre_eV": -2.2, "lower_mark_eV": -5.9, "upper_mark_eV": -0.7}, "C 2p": {"electrons_per_atom": 3.3, "centre_eV": -3.56, "lower_mark_eV": -5.2, "upper_mark_eV": -2.3}}, "states_at_the_fermi_level_per_eV_per_atom": 0.26, "mean_states_per_eV_per_atom_in_ranges_from_the_fermi_level": {"−1.5 to 0 eV": 0.56, "−0.3 to 0 eV": 0.28, "0 to 0.3 eV": 0.24, "0 to 1.5 eV": 0.3}, "shares_at_the_fermi_level_percent": {"Hf 5d": 78, "Al 3p": 6, "In 5p": 5, "C 2p": 3, "In 5s": 1, "the rest": 6}, "states_at_the_fermi_level_per_eV_per_atom_of_its_element": {"Hf 5d": 0.41, "In 5s": 0.028, "In 5p": 0.11, "Al 3p": 0.13, "C 2p": 0.031}}, "structure": {"cell": {"a": 3.29, "c": 29.139}, "sites": [["Hf", "2d", "1/3", "2/3", 0.0426], ["Hf", "2d", "1/3", "2/3", 0.2024], ["Hf", "2d", "1/3", "2/3", 0.542], ["Hf", "2d", "1/3", "2/3", 0.7131], ["In", "2d", "1/3", "2/3", 0.3726], ["Al", "2d", "1/3", "2/3", 0.8774], ["C", "1a", 0, 0, 0], ["C", "1b", 0, 0, 0.5], ["C", "2c", 0, 0, 0.2454]], "relaxed_in": "r²SCAN", "starting_structure": "a calculated one, made by putting other elements into a structure from the Materials Project or the Crystallography Open Database and relaxing it with the learned potential PET-OMat"}, "ground_state": {"method": "r²SCAN", "program": "our DFT code", "energy_above_hull_meV_per_atom": 27, "magnetic_order": "none"}, "notes_on_the_results": {"notes": ["Part of Hf 5d lies far down, among the s bands, which pull its lower mark down to −7.8 eV, so that isn't given as a value.", "Part of In 5p lies far down, among the s bands, which pull its lower mark down to −6.8 eV, so that isn't given as a value.", "Within 1.5 eV of the Fermi level the density of states, per eV and atom and averaged over about 0.1 eV, is highest (0.91) at −1.25 eV. It stays above half of that from −1.88 to −0.58 eV, which reaches beyond those 1.5 eV. Within 1.5 eV of the Fermi level it is lowest (0.23) at +0.20 eV."]}, "run_times": {"this_property": ["Our DFT code, r²SCAN single point with density of states (16 atoms, 432 k-points, 1,587-point k-mesh for the density of states): 46 s on 16 vCPUs (AMD EPYC)."]}}